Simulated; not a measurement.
{"formula": "Zr3GeO8", "space_group": "I-42m", "property": "core-level shift in X-ray photoemission", "of": {"line": "Ge 3d", "reference": "germanium, in space group 227"}, "method": {"name": "r²SCAN without spin–orbit coupling, with a core electron taken out of one atom in a supercell of 96 atoms, and the valence electrons relaxed (ΔSCF). Our own script subtracts the reference crystal's result", "program": "VASP 6.6.1, with our DFT code and pydefect 0.10.1 for a charged supercell's images", "known_error": "In our tests on 16 lines of oxides with a gap, 11 shifts were 0.4 to 1.5 eV above the measured ones, by 1.1 on average, and the others, which were Ti's and those of the narrow-gap Bi₂O₂Se, were up to 0.8 below them."}, "notes": ["The hole leaves the supercell charged. The screening part includes a correction of +0.42 eV for its periodic images, with the electrons' permittivity of 4.5 to 4.9 that our DFT code gives in r²SCAN.", "Where Ge is bonded to oxygen or fluorine, as here, its line is less sure than usual. In our tests on oxides, a second code's shifts differed from VASP's by 0.3 to 0.5 eV.", "Counted from the valence band's top, as the known error's measurements of such crystals are too, a shift tells as much of that top as of the atom's charge. Counted from the Fermi level, as most spectra are, the line would lie higher by up to that top's real distance from the conduction band. The top is r²SCAN's, whose error differs between kinds of state, so a small shift between two crystals with unlike tops may be the functional's.", "The reference is counted from its valence band's top, so the shift is higher than it would be from its Fermi level, by up to its gap. The reference's hole is corrected for its periodic images, and that is subtracted with it.", "A positive shift is a higher binding energy than the reference's. The initial-state part is from the level's depth in the ground state, and the screening part is positive where the hole is screened less well than in the reference. Satellites, vibrations and surfaces are left out.", "The level's depth is from the crystal's own cell, and the screening part from two runs of the supercell with the same settings, with the hole and without. There the hole's atom is a species of its own, and the others may have softer PAW files.", "The reference was calculated at its measured structure.", "The remaining notes are on the crystal's structure and ground state.", "The gap in r²SCAN is typically 20 to 30% too narrow, by our tests."], "structure": {"cell": {"a": 5.015, "c": 10.493}, "sites": [["Zr", "2a", 0, 0, 0], ["Zr", "4d", 0, 0.5, 0.25], ["Ge", "2b", 0, 0, 0.5], ["O", "8i", 0.1961, 0.1961, 0.1598], ["O", "8i", 0.2132, 0.2132, 0.4113]], "relaxed_in": "r²SCAN", "starting_structure": "a measured one from the Crystallography Open Database"}, "values": {"binding_energy_from_the_valence_band_top_eV": 28.55, "binding_energy_shift_eV": -0.81, "initial_state_part_eV": -1.74, "screening_part_eV": 0.93, "counted_from": "the valence band's top", "reference_counted_from": "the valence band's top"}, "ground_state": {"method": "r²SCAN", "program": "our DFT code", "energy_above_hull_meV_per_atom": 2, "magnetic_order": "none"}, "run_times": {"this_property": ["Our DFT code, r²SCAN DFPT permittivity and Born charges with their ground state, 2 runs: 6 s (2 atoms, 9×9×9 k-mesh, 9×9×9 k-mesh for the density and further k-points of its own for the field's response) and 16 s (12 atoms, 75 k-points, 75-point k-mesh for the density and further k-points of its own for the field's response) on 4 vCPUs (AMD EPYC).", "pydefect, image-charge correction, 2 runs: 2 to 3 s each on 4 vCPUs (AMD EPYC).", "Its runs, timed or not, include those on its reference."]}}